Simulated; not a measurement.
{"formula": "IrAs2", "space_group": "P2_1/c", "property": "relaxed structure and ground state", "method": {"name": "PBEsol", "program": "dft", "in_general": "The crystal is relaxed with density functional theory in a plane-wave PAW code, using PBEsol, a GGA functional, with spin. DFT starts from a learned potential's guess (PET-MAD or PET-OMat) where that lies near the starting structure, and from the starting structure too where the guess goes far. A few collinear magnetic orders are tried wherever a moment survives, and the relaxation keeps the starting symmetry unless such an order lowers it. All this is at 0 K, for perfectly ordered crystals, without zero-point energy, spin–orbit coupling, a Hubbard U or long-range dispersion forces."}, "values": {"volume_Å3_per_atom": 17.41, "density_g_per_cm3": 10.88, "formation_energy_eV_per_atom": -0.494, "band_gap_eV": 0.88, "least_direct_gap_eV": 0.99, "magnetic_order": "none"}, "structure": {"cell": {"a": 6.059, "b": 6.076, "c": 6.17, "beta": 113.16}, "sites": [["Ir", "4e", 0.2273, -0.0002, 0.2068], ["As", "4e", 0.1617, 0.1298, 0.8141], ["As", "4e", 0.3457, 0.6273, 0.1241]], "relaxed_in": "PBEsol", "starting_structure": "a measured one from the Crystallography Open Database", "before_relaxation": {"space_group": "P2_1/c", "cell": {"a": 6.055, "b": 6.072, "c": 6.159, "beta": 113.2}, "sites": [["Ir", "4e", 0.218, 0, 0.207], ["As", "4e", 0.162, 0.134, 0.818], ["As", "4e", 0.349, 0.625, 0.13]]}}, "measured": ["Measured at an unlisted temperature: a = 6.055 Å, b = 6.072 Å, c = 6.159 Å and β = 113.20° (Acta Chemica Scandinavica, 1971; COD 9009907). The relaxed volume is 0.3% larger. In the measured cell, the relaxed fractional coordinates put every atom within 0.06 Å of its measured place."], "notes_on_the_results": {"notes": ["Relaxed IrAs₂: space group P2_1/c, 12 atoms in the primitive cell, 17.41 Å³ per atom, 10.88 g/cm³", "Neighbours: Ir has 6 As at 2.42 to 2.51 Å and 1 Ir at 2.93 Å [IrAs₆ octahedron, angles 81 to 106°]. As1 has 3 Ir (1 at 2.42, 1 at 2.43 and 1 at 2.44 Å) and 1 As at 2.47 Å. As2 has 1 As at 2.47 Å and 3 Ir (1 at 2.49, 1 at 2.50 and 1 at 2.51 Å).", "Formation energy: −0.494 eV per atom, from fcc Ir (space group Fm-3m) and grey As (space group R-3m).", "Magnetism: no moments survive from a start with parallel spins.", "Band gap (PBEsol): 0.88 eV, indirect, from the zone-boundary point k = (0.5, 0, 0) to Γ. The least direct gap is 0.99 eV, at a point near k = (0.42, 0.48, −0.55). Here k is in the reciprocal axes of the conventional cell."]}, "run_times": {"this_calculation": ["PBEsol single point, 2 runs (12 atoms): 23 s (48 k-points, spin-polarised) and 32 s (180 k-points) on 4 vCPUs (Intel Xeon).", "PBEsol relaxation (12 atoms, 96 k-points, 8 steps): 12 s on 16 vCPUs (AMD EPYC).", "PBEsol single point with band energies (12 atoms, 5×5×5 k-mesh, bands at 192 k-points): 13 s on 16 vCPUs (AMD EPYC).", "PBEsol single point with band energies, 3 runs (12 atoms, 5×5×5 k-mesh): from 21 s (bands at 6 k-points) to 33 s (bands at 78 k-points) on 4 vCPUs (Intel Xeon), summing to 78 s.", "Together these used 16 vCPU-minutes."]}}